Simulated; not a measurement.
{"formula": "C18H15BrNO3P", "space_group": "P-1", "property": "electric field gradients and quadrupole couplings", "method": {"name": "r²SCAN+rVV10", "program": "dft", "known_error": "In our tests on 74 crystals, 83 quadrupole couplings of various elements lay typically 10% from the measured ones, and within 25% four times in five, though small ones can be far off."}, "notes": ["The gradients are for atoms at rest. Vzz is the tensor's principal value of largest size. A coupling is the size of eQVzz/h, for the isotope's tabulated quadrupole moment Q (Stone, IAEA, INDC(NDS)-0833, 2021). A site's number counts its element's sites in the structure's order.", "Our tests had no ²H, and no ¹⁴N in a molecule. Where water or a CH₃, NH₃ or NH₄ group turns, a measured coupling is an average, and can be far smaller.", "The remaining notes are on the crystal's structure and ground state.", "In a crystal of molecules, the gap in r²SCAN+rVV10 was typically 35 to 45% narrower than by G₀W₀ in our tests."], "caution": "Some of these results are doubtful; see the notes after them.", "structure": {"cell": {"a": 9.916, "b": 10.205, "c": 10.377, "alpha": 107.61, "beta": 96.09, "gamma": 117.84}, "sites": [["C", "2i", -0.0096, 0.3197, 0.0605], ["C", "2i", 0.0106, 0.39, 0.2039], ["C", "2i", 0.0648, 0.1944, 0.6314], ["C", "2i", 0.1052, 0.4074, 0.0049], ["C", "2i", 0.1406, 0.5413, 0.2916], ["C", "2i", 0.1465, 0.3507, 0.6363], ["C", "2i", 0.1471, 0.135, 0.6869], ["C", "2i", 0.2368, 0.5597, 0.0893], ["C", "2i", 0.2508, 0.2231, 0.2282], ["C", "2i", 0.2556, 0.6271, 0.2338], ["C", "2i", 0.2758, 0.1717, 0.333], ["C", "2i", 0.2963, 0.1822, 0.107], ["C", "2i", 0.3108, 0.4496, 0.6987], ["C", "2i", 0.3111, 0.2349, 0.7462], ["C", "2i", 0.3459, 0.0795, 0.3181], ["C", "2i", 0.3687, 0.0925, 0.0914], ["C", "2i", 0.3947, 0.392, 0.7545], ["C", "2i", 0.3923, 0.0421, 0.1972], ["H", "2i", 0.0634, 0.8815, 0.416], ["H", "2i", 0.1109, 0.7999, 1.0053], ["H", "2i", 0.0821, 0.3954, 0.5916], ["H", "2i", 0.0913, 0.3564, 0.8929], ["H", "2i", 0.0865, 0.0139, 0.6847], ["H", "2i", 0.1559, 0.5924, 0.404], ["H", "2i", 0.196, 0.2944, 0.2406], ["H", "2i", 0.2407, 0.2029, 0.4277], ["H", "2i", 0.2756, 0.2203, 0.024], ["H", "2i", 0.3233, 0.6248, 0.0419], ["H", "2i", 0.3746, 0.5719, 0.7039], ["H", "2i", 0.3613, 0.0377, 0.3995], ["H", "2i", 0.379, 0.8231, 0.4259], ["H", "2i", 0.4055, 0.06, -0.0016], ["H", "2i", 0.5226, 0.4669, 0.803], ["P", "2i", 0.4667, 0.0888, 0.7097], ["O", "2i", 0.353, 0.9466, 0.5791], ["O", "2i", 0.3946, 0.1767, 0.8049], ["O", "2i", 0.4617, 0.9488, 0.1718], ["N", "2i", 0.3881, 0.7775, 0.3269], ["Br", "2i", 0.1387, 0.7298, 0.7139]], "relaxed_in": "r²SCAN+rVV10", "starting_structure": "a measured one from the Crystallography Open Database"}, "values": {"sites": {"C1": {"Vzz_1e21_V_per_m2": 2.16, "asymmetry": 0.32}, "C2": {"Vzz_1e21_V_per_m2": -3.48, "asymmetry": 0.59}, "C3": {"Vzz_1e21_V_per_m2": 3.07, "asymmetry": 0.11}, "C4": {"Vzz_1e21_V_per_m2": 3.24, "asymmetry": 0.02}, "C5": {"Vzz_1e21_V_per_m2": 1.53, "asymmetry": 0.11}, "C6": {"Vzz_1e21_V_per_m2": 3.0, "asymmetry": 0.03}, "C7": {"Vzz_1e21_V_per_m2": 2.58, "asymmetry": 0.22}, "C8": {"Vzz_1e21_V_per_m2": 1.97, "asymmetry": 0.39}, "C9": {"Vzz_1e21_V_per_m2": 2.9, "asymmetry": 0.02}, "C10": {"Vzz_1e21_V_per_m2": -3.03, "asymmetry": 0.18}, "C11": {"Vzz_1e21_V_per_m2": 3.12, "asymmetry": 0.13}, "C12": {"Vzz_1e21_V_per_m2": 3.09, "asymmetry": 0.11}, "C13": {"Vzz_1e21_V_per_m2": 3.16, "asymmetry": 0.09}, "C14": {"Vzz_1e21_V_per_m2": -4.03, "asymmetry": 0.86}, "C15": {"Vzz_1e21_V_per_m2": 2.29, "asymmetry": 0.3}, "C16": {"Vzz_1e21_V_per_m2": 2.53, "asymmetry": 0.28}, "C17": {"Vzz_1e21_V_per_m2": 2.64, "asymmetry": 0.23}, "C18": {"Vzz_1e21_V_per_m2": -4.1, "asymmetry": 0.78}, "H1": {"Vzz_1e21_V_per_m2": 2.84, "asymmetry": 0.05, "isotope": "2H", "quadrupole_coupling_size_MHz": 0.197, "highest_NQR_line_MHz": 0.15}, "H2": {"Vzz_1e21_V_per_m2": 2.89, "asymmetry": 0.08, "isotope": "2H", "quadrupole_coupling_size_MHz": 0.2, "highest_NQR_line_MHz": 0.154}, "H3": {"Vzz_1e21_V_per_m2": 2.9, "asymmetry": 0.06, "isotope": "2H", "quadrupole_coupling_size_MHz": 0.201, "highest_NQR_line_MHz": 0.153}, "H4": {"Vzz_1e21_V_per_m2": 2.85, "asymmetry": 0.06, "isotope": "2H", "quadrupole_coupling_size_MHz": 0.197, "highest_NQR_line_MHz": 0.15}, "H5": {"Vzz_1e21_V_per_m2": 2.85, "asymmetry": 0.06, "isotope": "2H", "quadrupole_coupling_size_MHz": 0.197, "highest_NQR_line_MHz": 0.151}, "H6": {"Vzz_1e21_V_per_m2": 2.84, "asymmetry": 0.1, "isotope": "2H", "quadrupole_coupling_size_MHz": 0.196, "highest_NQR_line_MHz": 0.152}, "H7": {"Vzz_1e21_V_per_m2": 2.91, "asymmetry": 0.06, "isotope": "2H", "quadrupole_coupling_size_MHz": 0.201, "highest_NQR_line_MHz": 0.154}, "H8": {"Vzz_1e21_V_per_m2": 2.85, "asymmetry": 0.06, "isotope": "2H", "quadrupole_coupling_size_MHz": 0.197, "highest_NQR_line_MHz": 0.151}, "H9": {"Vzz_1e21_V_per_m2": 2.89, "asymmetry": 0.05, "isotope": "2H", "quadrupole_coupling_size_MHz": 0.199, "highest_NQR_line_MHz": 0.152}, "H10": {"Vzz_1e21_V_per_m2": 2.88, "asymmetry": 0.09, "isotope": "2H", "quadrupole_coupling_size_MHz": 0.199, "highest_NQR_line_MHz": 0.154}, "H11": {"Vzz_1e21_V_per_m2": 2.86, "asymmetry": 0.06, "isotope": "2H", "quadrupole_coupling_size_MHz": 0.197, "highest_NQR_line_MHz": 0.151}, "H12": {"Vzz_1e21_V_per_m2": 2.81, "asymmetry": 0.09, "isotope": "2H", "quadrupole_coupling_size_MHz": 0.194, "highest_NQR_line_MHz": 0.15}, "H13": {"Vzz_1e21_V_per_m2": 2.97, "asymmetry": 0.23, "isotope": "2H", "quadrupole_coupling_size_MHz": 0.205, "highest_NQR_line_MHz": 0.166}, "H14": {"Vzz_1e21_V_per_m2": 2.87, "asymmetry": 0.07, "isotope": "2H", "quadrupole_coupling_size_MHz": 0.198, "highest_NQR_line_MHz": 0.152}, "H15": {"Vzz_1e21_V_per_m2": 2.87, "asymmetry": 0.06, "isotope": "2H", "quadrupole_coupling_size_MHz": 0.198, "highest_NQR_line_MHz": 0.152}, "P": {"Vzz_1e21_V_per_m2": -4.86, "asymmetry": 0.18}, "O1": {"Vzz_1e21_V_per_m2": 7.35, "asymmetry": 0.18, "isotope": "17O", "quadrupole_coupling_size_MHz": 4.55, "highest_NQR_line_MHz": 1.36}, "O2": {"Vzz_1e21_V_per_m2": 15.5, "asymmetry": 0.77, "isotope": "17O", "quadrupole_coupling_size_MHz": 9.59, "highest_NQR_line_MHz": 2.64}, "O3": {"Vzz_1e21_V_per_m2": 15.5, "asymmetry": 0.45, "isotope": "17O", "quadrupole_coupling_size_MHz": 9.6, "highest_NQR_line_MHz": 2.78}, "N": {"Vzz_1e21_V_per_m2": -8.34, "asymmetry": 0.35, "isotope": "14N", "quadrupole_coupling_size_MHz": 4.12, "highest_NQR_line_MHz": 3.45}, "Br": {"Vzz_1e21_V_per_m2": 73.1, "asymmetry": 0.09, "Vzz_axis": "towards a neighbouring C", "isotope": "79Br", "quadrupole_coupling_size_MHz": 546, "highest_NQR_line_MHz": 273}}}, "ground_state": {"method": "r²SCAN+rVV10", "program": "dft", "energy_above_hull_meV_per_atom": 218, "magnetic_order": "none"}, "notes_on_the_results": {"notes": ["By Löwdin's projections, Br's p orbital along the axis of Vzz holds 1.20 electrons, and the two across it 1.94 each on average. These counts move charge from anions to cations, so they compare only between sites with like neighbours, and to about 0.03 electron. In our tests such counts followed large changes of a gradient, but not always those of about 10%.", "Where the asymmetry is near 1, Vzz's sign and axis say little.", "The remaining notes are on the crystal's structure and ground state.", "Its volume ends 7% smaller than in the measured structure from which it began. The calculation leaves out thermal and zero-point expansion."]}, "run_times": {"this_property": ["r²SCAN+rVV10 single point with electric field gradients (78 atoms, 4×4×4 k-mesh): 51 s on 16 vCPUs (Intel Xeon).", "r²SCAN+rVV10 single point (78 atoms, 4×4×4 k-mesh): 1.8 min on 16 vCPUs (Intel Xeon).", "Together these used 43 vCPU-minutes."]}}